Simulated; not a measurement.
{"formula": "BaYS2F", "space_group": "P4/mmm", "property": "infrared spectrum", "method": {"name": "r²SCAN+rVV10, from the harmonic vibrations at Γ and the Born charges, with the response to a field in r²SCAN", "program": "dft", "known_error": "In our tests of r²SCAN on 200 measured infrared and Raman lines of 41 crystals, half of the frequencies were within 1.6% and nine in ten within 7%, soft ones worst, but no intensity was compared with a measurement."}, "notes": ["By symmetry, the optical modes are 3A2u + 4Eu, seen in infrared spectra alone; and B2u, seen in neither.", "Only a few kinds of bond are examined in naming a mode's motion, so it may also stretch others.", "The lines are at their harmonic, transverse frequencies. Stability away from Γ wasn't calculated. Intensities are areas, averaged over directions and for a mole of the formula as it's written. A relative one has the largest as 100, and is null where symmetry forbids the line. Brackets give the direction of the field that is absorbed. Only the main shares of the kinetic energy are given.", "The remaining notes are on the crystal's structure and ground state.", "The gap in r²SCAN+rVV10 is typically 20 to 30% too narrow, by our tests."], "caution": "Some of these results are doubtful; see the notes after them.", "values": {"infrared_active_lines": 7, "strongest_line_cm-1": 328, "its_intensity_km_per_mol": 788, "total_intensity_km_per_mol": 2514, "highest_polar_longitudinal_frequency_cm-1": 518, "lines": [{"frequency_cm-1": 33, "symmetry": "Eu (⊥ c)", "relative_intensity": 28, "raman_active": false, "kinetic_energy": "F 49%, Ba 38%"}, {"frequency_cm-1": 65, "symmetry": "A2u (∥ c)", "relative_intensity": 15, "raman_active": false, "kinetic_energy": "Ba 56%, Y 21%, S 18%"}, {"frequency_cm-1": 77, "symmetry": "B2u", "relative_intensity": null, "raman_active": false, "kinetic_energy": "S 100%"}, {"frequency_cm-1": 106, "symmetry": "Eu (⊥ c)", "relative_intensity": 16, "raman_active": false, "kinetic_energy": "S 56%, F 25%"}, {"frequency_cm-1": 120, "symmetry": "A2u (∥ c)", "relative_intensity": 22, "raman_active": false, "kinetic_energy": "S 60%, Y 36%"}, {"frequency_cm-1": 137, "symmetry": "Eu (⊥ c)", "relative_intensity": 82, "raman_active": false, "kinetic_energy": "Y 47%, S 33%, F 17%"}, {"frequency_cm-1": 328, "symmetry": "Eu (⊥ c)", "relative_intensity": 100, "raman_active": false, "kinetic_energy": "S 85%"}, {"frequency_cm-1": 464, "symmetry": "A2u (∥ c)", "relative_intensity": 56, "raman_active": false, "kinetic_energy": "F 86%", "motion": "stretches Y–F"}]}, "structure": {"cell": {"a": 5.328, "c": 4.324}, "sites": [["Ba", "1a", 0, 0, 0], ["Y", "1d", 0.5, 0.5, 0.5], ["S", "2e", 0, 0.5, 0.5], ["F", "1c", 0.5, 0.5, 0]], "relaxed_in": "r²SCAN+rVV10", "starting_structure": "a calculated one from the Alexandria database"}, "ground_state": {"method": "r²SCAN+rVV10", "program": "dft", "energy_above_hull_meV_per_atom": 48, "magnetic_order": "none"}, "notes_on_the_results": {"notes": ["The second strongest line, at 137 cm⁻¹, is 82% as strong as the strongest, so a small error could make them change places.", "The Born charges, as means over directions and each element's atoms, are 2.71 for Ba, 4.04 for Y, −2.57 for S and −1.62 for F. A line's dipole needn't follow from the mean Born charges, since their principal values run from −3.55 to −1.70 for S and from −2.72 to −1.07 for F.", "The polar mode at 33 cm⁻¹ is so soft that a small error in the forces would move it far."]}, "run_times": {"this_property": ["r²SCAN+rVV10 finite-difference Γ-point phonons with their ground state (5 atoms, 175 k-points): 16 s on 16 vCPUs (AMD EPYC).", "r²SCAN DFPT permittivity and Born charges with their ground state (5 atoms, 175 k-points, further k-points of its own for the field's response): 17 s on 4 vCPUs (AMD EPYC).", "Together these used 5.4 vCPU-minutes."]}}